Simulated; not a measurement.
{"formula": "KCrP2Se5S2", "space_group": "C2", "property": "band gap", "method": {"name": "HSE06, without phonons or spin–orbit coupling", "program": "dft", "known_error": "In our tests on 44 magnetic insulators of 3d metals, HSE06 missed the measured gap, mostly an edge of absorption, by 0.7 eV on average, and was usually too wide."}, "notes": ["Whether the gap is direct is judged in the zone of the magnetic cell, which is twice as large as the crystal's primitive cell and folds its bands.", "HSE06 can open a false gap in a magnetic chalcogenide, pnictide or intermetallic compound of V, Cr, Fe, Co or Ni that is really a metal, or make a real gap far too wide: in one of our tests three times the measured one.", "Excitations within a partly filled d shell can absorb light far below this gap.", "The remaining notes are on the crystal's structure and ground state.", "r²SCAN+rVV10 can choose the wrong magnetic order, or give one to a crystal that really has none."], "caution": "The crystal's structure or ground state is in some doubt; see the notes after the results.", "values": {"band_gap_eV": 2.67, "gap_type": "direct", "least_direct_gap_eV": 2.67}, "structure": {"cell": {"a": 8.902, "b": 9.87, "c": 6.584, "beta": 101.38}, "sites": [["K", "2a", 0, 0, 0], ["Cr", "2b", 0, 0.5028, 0.5], ["P", "4c", 0.2098, 0.8547, 0.5795], ["Se", "2b", 0, 0.9955, 0.5], ["Se", "4c", 0.1574, 0.6758, 0.7469], ["Se", "4c", 0.1864, 0.3256, 0.6913], ["S", "4c", 0.146, 0.4798, 0.2308]], "relaxed_in": "r²SCAN+rVV10", "starting_structure": "a calculated one from the Open Quantum Materials Database"}, "ground_state": {"method": "r²SCAN+rVV10", "program": "dft", "energy_above_hull_meV_per_atom": 3, "band_gap_eV": 1.92, "magnetic_order": "antiferromagnetic"}, "notes_on_the_results": {"notes": ["The remaining notes are on the crystal's structure and ground state.", "The crystal's relaxation moved far from the starting structure."]}, "run_times": {"this_property": ["HSE06 single point with band energies (22 atoms, 20 k-points, bands at 9 k-points, spin-polarised): 81 s on 32 vCPUs (Intel Xeon)."]}}